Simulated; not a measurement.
{"formula": "LaMoO4Cl", "space_group": "C2/m", "property": "refractive index and optical absorption", "method": {"name": "r²SCAN by independent particles, moved to HSE06's gap, without excitons, local fields, phonons or spin–orbit coupling", "program": "dft", "known_error": "In our tests on 54 crystals with direct gaps over 1.2 eV, it missed the refractive index measured below the gap by 3% on average, while Abbe numbers were about a quarter too high, and absorption near the edge was often only half the measured."}, "notes": ["r²SCAN misplaces the f levels of La, so the transitions from or to them are unreliable.", "The onsets share the error of HSE06's gap. In our tests on 35 oxides of early transition metals to which it gave over 4 eV, HSE06's gap was always wider than the measured one, mostly an edge of absorption, by 1.0 eV on average.", "Coordinates of k are in the reciprocal axes of the conventional cell.", "The remaining notes are on the crystal's structure and ground state.", "In a wide-gap oxide of Ti, V, Nb, Ta, Mo or W, the gap in r²SCAN is typically 0 to 15% below the measured edge of absorption, by our tests."], "caution": "The crystal's structure or ground state is in some doubt; see the notes after the results.", "structure": {"cell": {"a": 10.615, "b": 7.593, "c": 7.087, "beta": 106.29}, "sites": [["La", "4i", 0.2234, 0, 0.1213], ["Mo", "4i", 0.3634, 0, 0.7355], ["O", "4i", 0.2942, 0, 0.481], ["O", "4i", 0.4655, 0, 0.2102], ["O", "8j", 0.1922, 0.3182, 0.1491], ["Cl", "4i", 0.0149, 0, 0.7626]], "relaxed_in": "r²SCAN", "starting_structure": "a calculated one from the Open Quantum Materials Database"}, "values": {"refractive_index_at_long_wavelengths": 1.91, "electronic_permittivity": 3.64, "refractive_index_at_589_nm": 1.95, "refractive_index_at_589_nm_by_polarisation": {"along b": 1.87, "perpendicular to the ab plane": 1.99, "along a": 2.0}, "birefringence_at_long_wavelengths": 0.114, "birefringence_at_589_nm": 0.125, "abbe_number": 29, "onset_of_direct_absorption_at_1_per_μm_eV": 4.71, "onset_above_band_gap_eV": 0.57, "onset_of_direct_absorption_at_10_per_μm_eV": 5.19, "direct_absorption_at_589_nm_per_μm": 0, "efficiency_of_an_ideal_solar_cell_0.5_μm_thick_by_direct_absorption_percent": 0.0}, "ground_state": {"method": "r²SCAN", "program": "dft", "energy_above_hull_meV_per_atom": 21, "magnetic_order": "none"}, "notes_on_the_results": {"notes": ["Every transition is moved up by 0.91 eV, which makes the least direct gap 4.50 eV, as in HSE06. The band gap in HSE06 is 4.14 eV, and without phonons nothing is absorbed between the two.", "The transition across r²SCAN's least direct gap, at a point near k = (0, 0.25, 0), is forbidden or nearly so: its Kane energy 2|p|²/m is under 0.01 eV. The first transition at that point whose mean Kane energy is 1 eV or more lies 1.33 eV higher.", "Some polarisation reaches 1 per μm at 4.68 eV, and at 4.89 eV all of them do, a spread of 0.20 eV. The first polarisation lies along b and the last nearly perpendicular to the ab plane, 90° apart.", "Up to 12 eV, the mean ε₂, smoothed by 0.1 eV, has peaks of 5.3 at 6.1 eV, 5.1 at 8.9 eV, 4.7 at 9.6 eV and 3.8 at 10.9 eV.", "The remaining notes are on the crystal's structure and ground state.", "The crystal lies 21 meV per atom above another structure of this formula, one from the Materials Project in space group P2_1/c."]}, "run_times": {"this_property": ["HSE06 single point with band energies (14 atoms, 3×3×3 k-mesh, bands at 7 k-points): 26 s on 16 vCPUs (Intel Xeon).", "r²SCAN single point with independent-particle optics (14 atoms, 75 k-points, 144 bands, k·p interpolation between the k-points): 2.0 min on 4 vCPUs (Intel Xeon).", "r²SCAN single point with independent-particle optics (14 atoms, 75 k-points, 1 k-point for the optics, 63 empty bands): 45 s on 4 vCPUs (Intel Xeon).", "Together these used 18 vCPU-minutes."]}}